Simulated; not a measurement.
{"material": "amorphous ErTaO₄ on monolayer WS₂", "family": "amorphous insulators on monolayer channels", "design": {"channel": "WS2", "host": "Ta", "guest": "Er", "share": 0.5, "nitrogen": 0}, "what": "one periodic stack of amorphous ErTaO₄ and monolayer WS₂, with two interfaces", "formula": "Er18Ta18W12H8O76S24", "method": "A stack is periodic, with one perfect trigonal prismatic sheet of 12 formula units between the two faces of a film of the insulator. The film was melted and quenched alone by the learned potential PET-MAD, with every mass set to 25 u, and four hydrogens on each face, which extra anions balance (two H₂O in an oxide). Restraints kept it within 21 Å, the anions apart, and each hydrogen on an anion near its face. That potential, with D3's dispersion, laid the sheet on the film and set the stack's height. Then r²SCAN+rVV10 relaxed its atoms for up to about eight steps at Γ, and r²SCAN at one other k-point lined up the sheet and the film's middle by the potentials at their atoms. The insulator's edges are medians over 6 cells of the glass alone, which PET-MAD quenched and r²SCAN relaxed. They are from PBE0 with 1/ε∞ of exact exchange, in one snapshot of PET-MAD's zero-point and 300 K vibrations. The sheet is cut from the 2H crystal, as r²SCAN+rVV10 relaxes that. Its edges are the free sheet's in HSE06, each moved as spin–orbit coupling moves r²SCAN's. The code is our DFT code, but for the crystal, the spin–orbit shifts and the glass's ε∞, which are VASP's.", "check_against_measurements": {"summary": "This method failed its check, against 20 barriers for holes by photoemission on MoS₂ and WS₂ of one or more layers. A change of insulator was 1.31 eV off (root mean square), where 0.5 was allowed and predicting no change gives 1.28. The values were 1.0 eV off, and the worst, one each of TiO₂ and ZnO, 2.5 eV. Three changes of channel on silica were 0.95 eV off, against 0.57. Six conduction edges by internal photoemission were from 0.4 eV too low to 1.4 eV too high. These figures are from before hydrogen was tethered to the anions in the melt. The channel's gap, which the barrier for electrons subtracts, is unchecked, as are the density, the permittivity and the bonds.", "properties": {}}, "known_limit": "Where our DFT code holds a lanthanide's 4f shell in the core, it uses pslibrary's PAW files with an added f projector. That projector was set by agreement with VASP, so a repeat in VASP isn't wholly independent.", "caveats": ["The barriers rest on the dipoles of the film's faces, which the potential and the assumed amount of hydrogen set, and the standard errors leave that out. The potential feels no long-range field, and nothing keeps a film unpolarised. So a stack's barriers are for the film's middle, between faces whose own can differ by 2 eV. An insulator that is grown on a sheet may meet it quite differently, and its screening of the sheet's gap isn't included.", "A stack has a gap if r²SCAN gives it over 0.3 eV at its one k-point. The others are averaged in, and the mean is unsound if they are the majority.", "The learned potential treated Er as Y. DFT has Er with its 4f shell in the core, so the edges leave out any 4f levels.", "By our own rule, a cell is partly crystallised if its cations' strongest Bragg peak is over half a perfect crystal's. Glassy ones have 0.15 to 0.4 of it, and some lie between.", "The hybrid's gaps of these glasses can miss those of real films by about 2 eV either way. Silica's is 9.9 eV against a measured 8.9 (Afanas'ev and Stesmans, 2000).", "The quick quench leaves defects in some films, such as molecules of water, or silicon with under four anions."], "this_stack": {"electron_barrier_ev": 1.269, "hole_barrier_ev": 2.341, "r2scan_gap_at_one_k_point_ev": 2.408}, "mean_of_all_stacks": {"electron_barrier_ev": 1.552, "hole_barrier_ev": 2.058, "percent_with_a_gap": 100.0}, "partly_crystallised": false, "strongest_bragg_peak_of_the_cations": 0.243, "closest_pair_across_without_hydrogen": {"atoms": "S–O", "angstrom": 2.78}, "hydrogens_on_no_anion": 0, "oxygens_with_two_or_more_hydrogens": 0, "quench_ps": 14.4, "structure_from_learned_potential": {"lattice_angstrom": [[10.97, 0.0, 0.0], [-5.485, 9.5, 0.0], [0.0, 0.0, 23.713]], "sites_fractional": [["W", 0.2057, 0.7001, 0.0646], ["S", 0.8707, 0.3653, 0.9989], ["S", 0.8727, 0.3668, 0.1302], ["W", 0.371, 0.0325, 0.0646], ["S", 0.0385, 0.7023, 0.0004], ["S", 0.04, 0.7001, 0.1301], ["W", 0.2053, 0.1993, 0.0653], ["S", 0.8717, 0.866, 0.9995], ["S", 0.8702, 0.865, 0.1319], ["W", 0.3712, 0.5322, 0.0648], ["S", 0.0378, 0.1986, 0.9994], ["S", 0.038, 0.2008, 0.1307], ["W", 0.5382, 0.8659, 0.0648], ["S", 0.2046, 0.5327, 0.9986], ["S", 0.2041, 0.5328, 0.1302], ["W", 0.5376, 0.366, 0.0646], ["S", 0.2042, 0.0327, 0.9993], ["S", 0.2063, 0.0335, 0.1316], ["W", 0.7052, 0.6989, 0.0649], ["S", 0.3706, 0.3657, 0.9989], ["S", 0.3721, 0.3668, 0.1309], ["W", 0.8708, 0.0316, 0.0655], ["S", 0.5379, 0.6987, 0.9989], ["S", 0.5389, 0.699, 0.1298], ["W", 0.706, 0.1994, 0.0649], ["S", 0.3717, 0.8659, 0.9986], ["S", 0.3717, 0.8667, 0.1302], ["W", 0.8721, 0.5323, 0.0647], ["S", 0.539, 0.1996, 0.9989], ["S", 0.5392, 0.2, 0.1298], ["W", 0.0383, 0.8676, 0.0658], ["S", 0.7056, 0.5322, 0.9988], ["S", 0.7048, 0.5312, 0.1305], ["W", 0.0377, 0.3664, 0.0643], ["S", 0.7051, 0.0324, 0.9992], ["S", 0.7038, 0.0325, 0.131], ["O", 0.439, 0.7982, 0.5898], ["O", 0.4655, 0.0189, 0.7891], ["O", 0.3697, 0.7504, 0.4785], ["O", 0.1326, 0.7198, 0.8034], ["Er", 0.4655, 0.3843, 0.6725], ["Er", 0.8601, 0.2458, 0.3243], ["O", 0.1976, 0.9574, 0.752], ["Ta", 0.2986, 0.8632, 0.766], ["O", 0.3366, 0.3783, 0.3904], ["O", 0.4188, 0.4065, 0.5031], ["O", 0.0232, 0.2256, 0.2747], ["O", 0.0352, 0.9786, 0.5986], ["O", 0.0508, 0.2815, 0.3828], ["O", 0.0265, 0.1356, 0.5181], ["Er", 0.0471, 0.3121, 0.6816], ["Ta", 0.3655, 0.573, 0.765], ["O", 0.1891, 0.1269, 0.3288], ["O", 0.5771, 0.3227, 0.7366], ["O", 0.7229, 0.577, 0.4661], ["O", 0.7509, 0.2718, 0.2491], ["O", 0.4306, 0.6978, 0.3516], ["Ta", 0.5938, 0.1712, 0.4039], ["O", 0.9776, 0.49, 0.3345], ["O", 0.5675, 0.5475, 0.261], ["Ta", 0.1656, 0.6459, 0.4916], ["Ta", 0.6364, 0.445, 0.8018], ["Ta", 0.9374, 0.1186, 0.804], ["O", 0.1963, 0.4819, 0.4786], ["Ta", 0.2541, 0.8028, 0.62], ["O", 0.0632, 0.1537, 0.7452], ["Er", 0.3438, 0.2131, 0.4442], ["O", 0.2211, 0.764, 0.2793], ["O", 0.0937, 0.798, 0.6477], ["O", 0.3075, 0.7857, 0.6965], ["O", 0.5361, 0.7184, 0.6889], ["O", 0.476, 0.4845, 0.7623], ["Er", 0.018, 0.4716, 0.8243], ["O", 0.3965, 0.7153, 0.2295], ["O", 0.4515, 0.1935, 0.2585], ["Ta", 0.6172, 0.8979, 0.3588], ["O", 0.4009, 0.0897, 0.3833], ["O", 0.4286, 0.7672, 0.7945], ["Er", 0.6298, 0.4235, 0.5403], ["O", 0.3635, 0.5054, 0.6102], ["O", 0.6543, 0.8105, 0.2936], ["O", 0.8125, 0.0095, 0.3592], ["O", 0.9344, 0.4313, 0.6634], ["O", 0.7633, 0.9475, 0.4934], ["Er", 0.2864, 0.9984, 0.3028], ["O", 0.9201, 0.2818, 0.7633], ["O", 0.5811, 0.9846, 0.4335], ["O", 0.9956, 0.5421, 0.9022], ["O", 0.8995, 0.8276, 0.4097], ["O", 0.1415, 0.6169, 0.5783], ["O", 0.0917, 0.6835, 0.4295], ["Ta", 0.0201, 0.6575, 0.2903], ["O", 0.5659, 0.2644, 0.4651], ["Ta", 0.7704, 0.769, 0.4644], ["O", 0.5317, 0.2693, 0.6137], ["O", 0.054, 0.856, 0.2879], ["O", 0.2779, 0.1409, 0.5381], ["O", 0.148, 0.0067, 0.4476], ["Ta", 0.8738, 0.009, 0.5683], ["O", 0.9085, 0.5675, 0.2309], ["Er", 0.874, 0.8523, 0.3219], ["Ta", 0.191, 0.2941, 0.334], ["O", 0.7539, 0.3725, 0.8197], ["Er", 0.8704, 0.7322, 0.6249], ["O", 0.8532, 0.5627, 0.5752], ["O", 0.2368, 0.4976, 0.821], ["Ta", 0.9321, 0.4404, 0.5862], ["O", 0.6227, 0.5609, 0.6171], ["O", 0.8042, 0.2622, 0.4174], ["Er", 0.9762, 0.8167, 0.7905], ["O", 0.5308, 0.4123, 0.8694], ["Er", 0.8626, 0.5131, 0.41], ["O", 0.9622, 0.4734, 0.4948], ["Er", 0.6746, 0.1867, 0.7586], ["Er", 0.7321, 0.9281, 0.6935], ["Er", 0.6824, 0.4316, 0.2715], ["O", 0.4967, 0.0281, 0.5309], ["Ta", 0.5594, 0.9009, 0.5103], ["Er", 0.4146, 0.5706, 0.4473], ["Er", 0.1242, 0.0364, 0.6814], ["O", 0.6977, 0.0287, 0.5725], ["O", 0.9021, 0.8594, 0.7101], ["O", 0.0345, 0.3372, 0.5792], ["O", 0.746, 0.0123, 0.7804], ["O", 0.7409, 0.8327, 0.6107], ["O", 0.2889, 0.4484, 0.2839], ["O", 0.1921, 0.8363, 0.5333], ["O", 0.839, 0.6275, 0.3311], ["O", 0.567, 0.7092, 0.5244], ["O", 0.7444, 0.2868, 0.5669], ["O", 0.9077, 0.0969, 0.6421], ["O", 0.9047, 0.8363, 0.5271], ["O", 0.6031, 0.0544, 0.3315], ["O", 0.6661, 0.3338, 0.3555], ["O", 0.7742, 0.6281, 0.7922], ["O", 0.9572, 0.976, 0.8376], ["Er", 0.9798, 0.286, 0.4692], ["Ta", 0.1254, 0.9649, 0.5216], ["Ta", 0.5225, 0.6768, 0.6088], ["O", 0.9772, 0.2513, 0.867], ["O", 0.6389, 0.0882, 0.674], ["Er", 0.2314, 0.3146, 0.562], ["O", 0.2396, 0.5015, 0.7084], ["O", 0.369, 1.0, 0.6252], ["O", 0.2413, 0.2524, 0.6519], ["O", 0.6237, 0.7626, 0.417], ["Ta", 0.5745, 0.1207, 0.6033], ["Ta", 0.4589, 0.6296, 0.2807], ["H", 0.4279, 0.1987, 0.2197], ["H", 0.6615, 0.1861, 0.2447], ["H", 0.0432, 0.2466, 0.2352], ["H", 0.321, 0.7352, 0.248], ["H", 0.003, 0.2379, 0.9047], ["H", 0.0704, 0.6339, 0.9126], ["H", 0.5622, 0.4072, 0.9068], ["H", 0.5239, 0.8462, 0.797]]}, "structure_after_r2scan": {"lattice_angstrom": [[10.97, 0.0, 0.0], [-5.485, 9.5, 0.0], [0.0, 0.0, 23.713]], "sites_fractional": [["W", 0.2242, 0.7113, 0.0647], ["S", 0.888, 0.3757, 0.9987], ["S", 0.8912, 0.378, 0.1314], ["W", 0.39, 0.0443, 0.0647], ["S", 0.0569, 0.7128, 0.9996], ["S", 0.058, 0.7114, 0.1307], ["W", 0.2242, 0.2112, 0.0649], ["S", 0.8906, 0.8778, 0.9989], ["S", 0.8897, 0.877, 0.1317], ["W", 0.39, 0.5444, 0.065], ["S", 0.0562, 0.2102, 0.9989], ["S", 0.0569, 0.2117, 0.1307], ["W", 0.557, 0.8775, 0.0652], ["S", 0.2239, 0.5445, 0.9984], ["S", 0.2219, 0.5434, 0.1307], ["W", 0.5568, 0.3779, 0.0646], ["S", 0.2235, 0.0444, 0.9987], ["S", 0.2243, 0.0451, 0.1316], ["W", 0.724, 0.7106, 0.0647], ["S", 0.3898, 0.3779, 0.9987], ["S", 0.3904, 0.3777, 0.1312], ["W", 0.8893, 0.0434, 0.0653], ["S", 0.557, 0.7109, 0.9987], ["S", 0.5583, 0.7105, 0.1307], ["W", 0.7243, 0.2109, 0.0655], ["S", 0.3909, 0.878, 0.9986], ["S", 0.3902, 0.8784, 0.1309], ["W", 0.8906, 0.5434, 0.0648], ["S", 0.5575, 0.2109, 0.9987], ["S", 0.5572, 0.2114, 0.1307], ["W", 0.0573, 0.8788, 0.0654], ["S", 0.7243, 0.5441, 0.9984], ["S", 0.7236, 0.5432, 0.1308], ["W", 0.056, 0.3781, 0.0642], ["S", 0.7235, 0.0442, 0.999], ["S", 0.7233, 0.0438, 0.1318], ["O", 0.4313, 0.7881, 0.589], ["O", 0.4526, 0.0185, 0.7859], ["O", 0.3671, 0.7429, 0.4782], ["O", 0.1164, 0.7216, 0.8046], ["Er", 0.457, 0.3786, 0.6697], ["Er", 0.857, 0.2394, 0.3274], ["O", 0.1821, 0.9509, 0.7478], ["Ta", 0.2846, 0.8592, 0.766], ["O", 0.3305, 0.3703, 0.3955], ["O", 0.4122, 0.3976, 0.5054], ["O", 0.023, 0.2313, 0.2776], ["O", 0.026, 0.9792, 0.5977], ["O", 0.046, 0.277, 0.3852], ["O", 0.016, 0.1354, 0.5172], ["Er", 0.0383, 0.3097, 0.6815], ["Ta", 0.3592, 0.5768, 0.7531], ["O", 0.1895, 0.1267, 0.3293], ["O", 0.571, 0.3196, 0.7328], ["O", 0.7164, 0.5674, 0.4671], ["O", 0.7497, 0.2722, 0.2545], ["O", 0.432, 0.6992, 0.3504], ["Ta", 0.5907, 0.1697, 0.4061], ["O", 0.9667, 0.4803, 0.3366], ["O", 0.5702, 0.5426, 0.2631], ["Ta", 0.1612, 0.6429, 0.4903], ["Ta", 0.6282, 0.4434, 0.797], ["Ta", 0.9272, 0.12, 0.8023], ["O", 0.1927, 0.4781, 0.4787], ["Ta", 0.2442, 0.796, 0.6203], ["O", 0.0537, 0.1546, 0.7438], ["Er", 0.3407, 0.2081, 0.4481], ["O", 0.219, 0.7619, 0.2824], ["O", 0.0855, 0.8006, 0.6437], ["O", 0.2845, 0.7704, 0.6975], ["O", 0.5263, 0.7205, 0.6887], ["O", 0.466, 0.4833, 0.7564], ["Er", 0.007, 0.4719, 0.8205], ["O", 0.3956, 0.7074, 0.228], ["O", 0.4454, 0.1827, 0.2619], ["Ta", 0.6161, 0.8943, 0.3607], ["O", 0.3968, 0.0851, 0.3864], ["O", 0.4133, 0.7641, 0.7919], ["Er", 0.6259, 0.4201, 0.5415], ["O", 0.3716, 0.4949, 0.6067], ["O", 0.655, 0.8068, 0.2949], ["O", 0.8118, 0.0022, 0.3609], ["O", 0.932, 0.4334, 0.6636], ["O", 0.7538, 0.936, 0.4961], ["Er", 0.2822, 0.9962, 0.307], ["O", 0.9074, 0.2791, 0.7604], ["O", 0.5782, 0.9807, 0.4351], ["O", 0.0204, 0.5331, 0.9032], ["O", 0.8936, 0.8217, 0.413], ["O", 0.1347, 0.6138, 0.5773], ["O", 0.0864, 0.678, 0.4279], ["Ta", 0.0202, 0.655, 0.2943], ["O", 0.5604, 0.2592, 0.4686], ["Ta", 0.7616, 0.7588, 0.4664], ["O", 0.522, 0.2644, 0.6117], ["O", 0.051, 0.8523, 0.2953], ["O", 0.2656, 0.1334, 0.5391], ["O", 0.1439, 0.0027, 0.4481], ["Ta", 0.8688, 0.0099, 0.5686], ["O", 0.909, 0.5713, 0.2341], ["Er", 0.8662, 0.8391, 0.3262], ["Ta", 0.1883, 0.2913, 0.3368], ["O", 0.7463, 0.3719, 0.8163], ["Er", 0.8617, 0.73, 0.6241], ["O", 0.8479, 0.5607, 0.5752], ["O", 0.2167, 0.4987, 0.805], ["Ta", 0.9271, 0.4388, 0.5864], ["O", 0.6246, 0.56, 0.6206], ["O", 0.8016, 0.2603, 0.4193], ["Er", 0.9651, 0.8171, 0.788], ["O", 0.5152, 0.3992, 0.8628], ["Er", 0.8566, 0.5052, 0.4116], ["O", 0.9595, 0.4719, 0.495], ["Er", 0.6644, 0.1831, 0.7576], ["Er", 0.7245, 0.9285, 0.6925], ["Er", 0.6894, 0.4341, 0.2769], ["O", 0.4917, 0.0231, 0.5308], ["Ta", 0.5517, 0.8944, 0.5102], ["Er", 0.4093, 0.56, 0.4507], ["Er", 0.1071, 0.0351, 0.6812], ["O", 0.6912, 0.0259, 0.5736], ["O", 0.8907, 0.8584, 0.7084], ["O", 0.0312, 0.3357, 0.5809], ["O", 0.7357, 0.0127, 0.7779], ["O", 0.7342, 0.8304, 0.6108], ["O", 0.2932, 0.448, 0.2886], ["O", 0.1906, 0.8313, 0.5311], ["O", 0.8345, 0.6212, 0.3354], ["O", 0.5619, 0.6979, 0.5248], ["O", 0.7396, 0.2858, 0.5668], ["O", 0.9013, 0.0951, 0.6437], ["O", 0.8999, 0.8266, 0.528], ["O", 0.6095, 0.0572, 0.3351], ["O", 0.6599, 0.3343, 0.3598], ["O", 0.7687, 0.6268, 0.7883], ["O", 0.9448, 0.9741, 0.8339], ["Er", 0.9799, 0.2886, 0.4692], ["Ta", 0.1172, 0.9553, 0.5214], ["Ta", 0.5201, 0.6732, 0.608], ["O", 0.972, 0.2578, 0.8633], ["O", 0.6338, 0.0874, 0.674], ["Er", 0.2226, 0.3061, 0.5633], ["O", 0.2403, 0.4963, 0.6946], ["O", 0.3673, 0.9906, 0.6249], ["O", 0.2322, 0.2461, 0.6507], ["O", 0.6164, 0.7546, 0.4187], ["Ta", 0.5693, 0.118, 0.6028], ["Ta", 0.4631, 0.628, 0.2808], ["H", 0.4115, 0.2043, 0.2279], ["H", 0.6599, 0.1872, 0.2489], ["H", 0.0434, 0.2551, 0.2383], ["H", 0.3235, 0.7286, 0.2462], ["H", 0.0085, 0.2568, 0.9004], ["H", 0.0869, 0.6317, 0.9076], ["H", 0.5288, 0.3725, 0.8998], ["H", 0.5088, 0.8414, 0.7962]]}, "definitions": "The barrier for holes is the channel's valence edge less the insulator's, and that for electrons is the insulator's conduction edge less the channel's. By our own rule, the glass's valence edge passes over one filled level for every 20 anions, which in oxides usually puts it 0.2 to 0.7 eV under the highest, and with nitrogen can put it further. Its conduction edge passes over up to as many empty levels that are spread over fewer than ten atoms.", "run_times": ["r²SCAN and HSE06 on the channel in our DFT code, 2 runs (3 to 12 atoms): 22 to 28 s each on 16 vCPUs (AMD EPYC, Intel Xeon).", "melt, quench and vibrations of the glass with PET-MAD, 6 runs (96 atoms): 819 to 1,031 s each on 4 vCPUs (Intel Xeon).", "r²SCAN relaxation of the glass in our DFT code, 6 runs (96 atoms): 144 to 791 s each on 16 vCPUs (AMD EPYC, Intel Xeon).", "levels of the glass in our DFT code, once with HSE06 and twice with dielectric-dependent PBE0, 6 runs (96 atoms): 209 to 1,172 s each on 16 vCPUs (AMD EPYC, Intel Xeon).", "melt and quench of the film with PET-MAD, 16 runs (120 atoms): 681 to 2,093 s each on 4 vCPUs (AMD EPYC, Intel Xeon).", "relaxation of the sheet on the film with PET-MAD and D3, 16 runs (156 atoms): 253 to 636 s each on 4 vCPUs (AMD EPYC, Intel Xeon).", "r²SCAN+rVV10 relaxation of the stack in our DFT code, 16 runs (156 atoms): 68 to 209 s each on 16 vCPUs (AMD EPYC, Intel Xeon)."]}